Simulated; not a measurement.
{"formula": "Cs2Ca2InCl7", "space_group": "I4/mmm", "property": "spin–orbit splittings at the band edges", "method": {"name": "r²SCAN with spin–orbit coupling", "program": "dft", "known_error": "In our tests on 11 semiconductors with no atom heavier than tellurium, r²SCAN's split-off energies were typically 5% under the measured ones (in Carrier and Wei, arXiv:cond-mat/0403409), while its gaps are usually too narrow, and its spin splittings have had only one test against measurement (Sakano et al., arXiv:1205.3005)."}, "notes": ["The bands, and so the gap, were made self-consistent with spin–orbit coupling, with no atom moved.", "The crystal has an inversion, which with time reversal keeps every level twofold, so no band's spins are split.", "Coordinates of k are in the reciprocal axes of the conventional cell.", "The remaining notes are on the crystal's structure and ground state.", "The gap of a halide in r²SCAN+rVV10 is typically 25 to 35% too narrow, by our tests."], "structure": {"cell": {"a": 5.318, "c": 27.539}, "sites": [["Cs", "4e", 0, 0, 0.1815], ["Ca", "4e", 0, 0, 0.403], ["In", "2a", 0, 0, 0], ["Cl", "2b", 0, 0, 0.5], ["Cl", "4e", 0, 0, 0.3053], ["Cl", "8g", 0, 0.5, 0.0919]], "relaxed_in": "r²SCAN+rVV10", "starting_structure": "a calculated one from the Alexandria database"}, "values": {"r²SCAN_gap_without_the_coupling_eV": 4.7, "r²SCAN_gap_with_the_coupling_eV": 4.66, "valence_top_at": "zone-boundary point k = (0.5, 0, 0.5)", "conduction_bottom_at": "zone-boundary point k = (0, 0, 1)", "valence_spin_splitting_meV": 0, "valence_spin_splitting_coefficient_α_eV_Å": 0, "conduction_spin_splitting_meV": 0, "conduction_spin_splitting_coefficient_α_eV_Å": 0}, "ground_state": {"method": "r²SCAN+rVV10", "program": "dft", "energy_above_hull_meV_per_atom": 58, "magnetic_order": "none"}, "notes_on_the_results": {"notes": ["Without the coupling, neither edge is a threefold level that lies clear of the other bands, so no split-off energy is given."]}, "run_times": {"this_property": ["r²SCAN single point, 2 runs (12 atoms): 6 s (25 k-points) and 13 s (100 k-points) on 4 vCPUs (Intel Xeon).", "r²SCAN single point with band energies, 2 runs (12 atoms, 25 k-points): 10 s (bands at 16 k-points) and 14 s (bands at 30 k-points) on 4 vCPUs (Intel Xeon).", "r²SCAN+SOC single point with band energies (12 atoms, 25 k-points, with a search for the band edges over many further k-points): 8 s on 16 vCPUs (Intel Xeon).", "Together these used 5.0 vCPU-minutes."]}}